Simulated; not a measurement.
{"reaction": "[Ru(H₂O)₆]³⁺ + C₆H₁₈N₄ ⇌ [Ru(C₆H₁₈N₄)(H₂O)₂]³⁺ + 4 H₂O", "what": "Binding of C₆H₁₈N₄, to give Ru(III) with 1 × triethylenetetramine, at a net charge of +3", "ligand": {"name": "triethylenetetramine", "as_a_neutral_molecule": "C₆H₁₈N₄", "SMILES_without_its_movable_protons,_and_with_its_donors_numbered": "[NH2:1]CC[NH:2]CC[NH:3]CC[NH2:4]"}, "about": "An equilibrium in water at 25 °C and infinite dilution, of the sort that decides what wet etches, cleans and polishes dissolve and keep in solution. A complex here has one central atom, and is given in its lowest form found, with whatever number of bound waters that has. Ions and ligands are crossed to fill series, so many of these species would really precipitate, polymerise or react further, or form too slowly to be seen, and none of that is considered.", "series": ["Binding of C₆H₁₈N₄, to give M(III) with 1 × triethylenetetramine, at a net charge of +3", "Binding of L, with a charge of 0, to give Ru(III) with 1 × L, at a net charge of +3", "Binding of C₆H₁₈N₄, to give Ru(III) with n × triethylenetetramine, at a net charge of +3"], "method": {"solvent": "There are two models of the water, both inside a continuum. The fuller one gives each solute 12 explicit outer waters, beyond any that are bound to its centre. The other has no outer waters. The continuum has no hydrogen bonds, and hydrates small or highly charged ions too weakly, so without outer waters a reaction that neutralises charge is often too favourable by many powers of ten.", "structures": "The learned potential OrbMol-v2, with a cheap continuum and corrections from DFT, searched the number of bound waters, the donors, the protons' places, the shape and the conformation. The lowest forms were then relaxed in B3LYP-D4 by PySCF, in C-PCM water with SMD's radii, with def2-SVP on H to F, def2-TZVP on heavier atoms (less the main groups' f functions), and diffuse functions on N, chalcogens and halogens. They were ranked by their free energy in ωB97M-V, the main method, less 8 kJ/mol for each bound water, which is our estimate of its gain from outer waters. The lowest was given outer waters, as were any close second and any likely form with one or two more bound waters, which may last only among outer ones. The lowest of those was then taken, by that method and the potential's vibrations, or by DFT's own where those were in doubt. It's used in every method. The model with no outer waters uses the form from which that cluster was begun, which needn't be its own lowest. Except under its clusters, a species is described below as it is with no outer waters.", "outer_waters": "The learned potential searched about 250 arrangements of the outer waters on that form, and B3LYP-D4 relaxed the whole of the likeliest cluster in which the solute keeps its protons and ligands. Its vibrations are from one-sided differences of DFT's forces, less the potential's estimate of their anharmonic error. A solute X has the chemical potential of X(H₂O)₁₂, less that of (H₂O)₁₂ at a twelfth of the liquid's concentration. One minimum so stands for the liquid's many arrangements. Bound waters may come off as it relaxes, which leaves more than 12 outer ones, and those further ones are subtracted at water's own chemical potential. The solute's conformation isn't searched again among the waters, so it may keep an inner hydrogen bond that they would really open. A free ligand, or an ion with only water's ligands, usually has the mean of two or three independent searches. Any CCSD(T) value with outer waters is ωB97M-V's, plus what CCSD(T) changes in the reaction without them, in which each proton is for this counted as H₃O⁺ less H₂O. There is none if a species has another form among the waters.", "free_energies": "All methods share the terms for nuclear motion: a rigid rotor with B3LYP-D4's unscaled harmonic vibrations, from differences of its forces, with Grimme's free-rotor entropy for modes under about 100 cm⁻¹. Small imaginary wavenumbers, which waters' nearly free turns often give, count as real. The terms include the spin's multiplicity and the symmetry number, which for a complex and its clusters is that of its donors on the nearest ideal polyhedron, halved if it's chiral and its ligand isn't. A linear complex has the whole molecule's, if that is larger. Other forms, conformers and orbital degeneracy aren't counted. Solutes are at 1 mol/L, and water is the pure liquid.", "energies": "Final energies are single points by PySCF, in the def2-TZVPD basis with density fitting, in SMD's continuum of water at 25 °C, with SMD18's radii for Br and I and at least 2 Å for each metal. Elements past Kr have def2's scalar-relativistic core potentials, and there is no other relativity, no spin–orbit coupling and no counterpoise correction. The second continuum is C-PCM, with 1.2 times the van der Waals radii (1.32 Å for H, and at least 2.4 Å for metals) and no surface tensions. The values in a vacuum are on the same structures. There most ions with two or more negative charges don't bind their last electrons, which only the basis holds in. Open shells are unrestricted. Several fillings of the centre's open shell were tried where its levels lie close.", "water": "With outer waters, a water molecule's chemical potential is the step from (H₂O)₁₂ to (H₂O)₁₃, by the means of about 16 searches of each. Without them, it's that of one molecule in the continuum, at 55.34 mol/L.", "properties": "Charges, spins and Wiberg's bond orders are of ωB97M-V's orbitals in SMD, in intrinsic atomic orbitals that are built on the free atoms' Hartree–Fock orbitals. The frontier levels are that calculation's too, where the lowest empty one is often a diffuse state, and the dipole is about the centre of mass.", "tests": "Of 464 species that were searched again with twice the starts, 13 came out over 14 kJ/mol lower with outer waters, which is 2.5 powers of ten in a constant, and 13 as much higher. The largest fall was 25 kJ/mol. Of 925 searches of outer waters on ions that had several, 1 ended over 25 kJ/mol above their middle one, or the lower of two. Such a stray is left out, but wouldn't be noticed in a complex with a ligand, which nearly always has only one. In 189 reactions with no outer waters, ωB97M-V/def2-QZVPPD was 2.9 kJ/mol from the main method on average (4.2% of their free energies' mean size). In 189 reactions with no outer waters, ωB97M-V by Psi4 was 0.9 kJ/mol from the main method on average (1.3% of their free energies' mean size).", "runs": "The runs below include those on rival forms, whose warnings needn't apply to the forms that are used."}, "results": [{"model": "with 12 outer waters", "equation": "[Ru(H₂O)₆]³⁺ + C₆H₁₈N₄ ⇌ [Ru(C₆H₁₈N₄)(H₂O)₂]³⁺ + 4 H₂O", "known_error": "Against 553 binding constants that were measured, or follow from measured constants, ωB97M-V's values with 12 outer waters were 2.5 powers of ten off on average (50% of their mean size), with a mean error of +1.8. The other methods' average misses were: PBE0-D3(BJ) 3.3, r²SCAN-D4 2.9, CCSD(T) 2.5 (on 131). Between like-charged cases that differ only in the ion or the ligand, the 2741 changes were off by 67% of their measured mean size, and 92% of the 1754 of a power of ten or more had the right sign. Within one oxidation state, the 2708 changes were off by 67% of their measured mean size, and 92% of the 1736 of a power of ten or more had the right sign. The check of ωB97M-V, whose marks were 2 powers of ten, 50% and 85%, was missed. For the 80 with a ligand that we class, like this one, as binding by three or more donors, the mean error was +6.2, with a standard deviation of 4.0. For the 3 with this ligand, the mean error was +5.8. Too few have this case's charges or this ion to give an error for those.", "scatter": "Independent searches of one solute's outer waters scatter by about 6 kJ/mol, which here is a standard deviation of about 1.3 in the value.", "log₁₀ K of binding": {"ωB97M-V": 38.8, "PBE0-D3(BJ)": 41.6, "r²SCAN-D4": 37.6}, "agreement": "The 3 methods agree in sign, and span 4.0, or 10% of ωB97M-V's value. They share the structures and the model of the water, whose errors aren't in that spread."}, {"model": "with no outer waters", "equation": "[Ru(H₂O)₆]³⁺ + C₆H₁₈N₄ ⇌ [Ru(C₆H₁₈N₄)(H₂O)₂]³⁺ + 4 H₂O", "known_error": "Against 553 binding constants that were measured, or follow from measured constants, ωB97M-V's values with no outer waters were 9.3 powers of ten off on average (185% of their mean size), with a mean error of +9.3. The other methods' average misses were: PBE0-D3(BJ) 10.0, r²SCAN-D4 10.1, LC-ωPBE-D3(BJ) 10.4, CCSD(T) 9.1 (on 188). Between like-charged cases that differ only in the ion or the ligand, the 2741 changes were off by 121% of their measured mean size, and 93% of the 1754 of a power of ten or more had the right sign. Within one oxidation state, the 2708 changes were off by 120% of their measured mean size, and 93% of the 1736 of a power of ten or more had the right sign. The check of ωB97M-V, whose marks were 2 powers of ten, 50% and 85%, was missed. For the 80 with a ligand that we class, like this one, as binding by three or more donors, the mean error was +16.8, with a standard deviation of 9.9. For the 3 with this ligand, the mean error was +14.2. Too few have this case's charges or this ion to give an error for those.", "log₁₀ K of binding": {"ωB97M-V": 54.8, "PBE0-D3(BJ)": 58.7, "r²SCAN-D4": 55.5, "LC-ωPBE-D3(BJ)": 60.0}, "agreement": "The 4 methods agree in sign, and span 5.2, or 9% of ωB97M-V's value. They share the structures and the model of the water, whose errors aren't in that spread.", "in_another_continuum": {"ωB97M-V in C-PCM": 64.9}}], "free_energy's_parts_kJ_per_mol": {"ωB97M-V energy in a vacuum": -494.9, "ωB97M-V SMD solvation": 236.5, "B3LYP-D4 nuclear motion, with spin and symmetry": -54.5, "total with no outer waters": -312.9, "ωB97M-V change to the model with outer waters": 91.4, "total with 12 outer waters": -221.5}, "species": [{"species": "[Ru(H₂O)₆]³⁺", "spin": "doublet", "spins_tried": ["doublet"], "ωB97M-V_⟨S²⟩": 0.752, "coordination_number": 6, "shape": "octahedral", "bonds_to_the_centre": [{"donor": "H₂O", "B3LYP-D4_lengths_Å": [2.025, 2.026, 2.033, 2.034, 2.084, 2.084], "ωB97M-V_bond_orders": [0.41, 0.41, 0.41, 0.41, 0.35, 0.35]}], "ωB97M-V_charges_e": {"Ru": 1.47, "H₂O, on average": 0.26}, "ωB97M-V_spin_on_the_centre": 0.92, "most_positive_proton": {"on": "O", "ωB97M-V_charge_e": 0.459, "B3LYP-D4_bond_length_Å": 0.975}, "ωB97M-V_levels_eV": {"highest filled": -10.667, "lowest empty": -1.834}, "ωB97M-V_dipole_D": 0.03, "ωB97M-V_SMD_solvation_energy_kJ_per_mol": -1990.6, "B3LYP-D4_zero_point_energy_kJ_per_mol": 409.2, "symmetry_number": 24, "searched": {"relaxations by the learned potential": 396, "constitutions ranked by DFT": 6, "forms that DFT began to relax": 10}, "its_clusters_with_outer_waters": [{"hydrogen_bonds_given_to_the_outer_waters": 12, "hydrogen_bonds_taken_from_them": 2, "ωB97M-V_charge_on_them_e": 0.99, "B3LYP-D4_bonds_to_the_centre_Å": {"H₂O": [2.018, 2.02, 2.039, 2.05, 2.105, 2.11]}, "ωB97M-V_chemical_potential_less_that_with_no_outer_waters_kJ_per_mol": -108.7}, {"hydrogen_bonds_given_to_the_outer_waters": 12, "hydrogen_bonds_taken_from_them": 2, "ωB97M-V_charge_on_them_e": 0.98, "B3LYP-D4_bonds_to_the_centre_Å": {"H₂O": [2.026, 2.027, 2.041, 2.057, 2.096, 2.103]}, "ωB97M-V_chemical_potential_less_that_with_no_outer_waters_kJ_per_mol": -104.3}, {"hydrogen_bonds_given_to_the_outer_waters": 12, "hydrogen_bonds_taken_from_them": 2, "ωB97M-V_charge_on_them_e": 1.02, "B3LYP-D4_bonds_to_the_centre_Å": {"H₂O": [2.021, 2.027, 2.031, 2.058, 2.094, 2.121]}, "ωB97M-V_chemical_potential_less_that_with_no_outer_waters_kJ_per_mol": -104.6}]}, {"species": "C₆H₁₈N₄", "spin": "singlet", "most_positive_proton": {"on": "N", "ωB97M-V_charge_e": 0.29, "B3LYP-D4_bond_length_Å": 1.02}, "ωB97M-V_most_negative_donor's_charge_e": -0.72, "ωB97M-V_levels_eV": {"highest filled": -8.602, "lowest empty": 1.376}, "ωB97M-V_dipole_D": 4.63, "ωB97M-V_SMD_solvation_energy_kJ_per_mol": -67.5, "B3LYP-D4_zero_point_energy_kJ_per_mol": 678.5, "symmetry_number": 1, "searched": {"relaxations by the learned potential": 220, "constitutions ranked by DFT": 1, "forms that DFT began to relax": 5}, "its_clusters_with_outer_waters": [{"hydrogen_bonds_given_to_the_outer_waters": 1, "hydrogen_bonds_taken_from_them": 4, "ωB97M-V_charge_on_them_e": -0.45, "ωB97M-V_chemical_potential_less_that_with_no_outer_waters_kJ_per_mol": 5.8}, {"hydrogen_bonds_given_to_the_outer_waters": 3, "hydrogen_bonds_taken_from_them": 4, "ωB97M-V_charge_on_them_e": -0.43, "ωB97M-V_chemical_potential_less_that_with_no_outer_waters_kJ_per_mol": 3.6}, {"hydrogen_bonds_given_to_the_outer_waters": 0, "hydrogen_bonds_taken_from_them": 4, "ωB97M-V_charge_on_them_e": -0.45, "ωB97M-V_chemical_potential_less_that_with_no_outer_waters_kJ_per_mol": 2.7}]}, {"species": "[Ru(C₆H₁₈N₄)(H₂O)₂]³⁺", "spin": "doublet", "spins_tried": ["doublet"], "ωB97M-V_⟨S²⟩": 0.754, "coordination_number": 6, "shape": "octahedral", "opposite_each_other": ["H₂O and amine N (like atom 2) of C₆H₁₈N₄", "H₂O and amine N (like atom 2) of C₆H₁₈N₄", "amine N (like atom 1) of C₆H₁₈N₄ and amine N (like atom 1) of C₆H₁₈N₄"], "bonds_to_the_centre": [{"donor": "amine N (like atom 2) of C₆H₁₈N₄", "B3LYP-D4_lengths_Å": [2.076, 2.077], "ωB97M-V_bond_orders": [0.5, 0.5]}, {"donor": "amine N (like atom 1) of C₆H₁₈N₄", "B3LYP-D4_lengths_Å": [2.117, 2.119], "ωB97M-V_bond_orders": [0.41, 0.41]}, {"donor": "H₂O", "B3LYP-D4_lengths_Å": [2.109, 2.111], "ωB97M-V_bond_orders": [0.3, 0.3]}], "ωB97M-V_charges_e": {"Ru": 1.23, "C₆H₁₈N₄": 1.36, "H₂O, on average": 0.21}, "ωB97M-V_spin_on_the_centre": 1.0, "most_positive_proton": {"on": "O", "ωB97M-V_charge_e": 0.45, "B3LYP-D4_bond_length_Å": 0.972}, "ωB97M-V_levels_eV": {"highest filled": -10.198, "lowest empty": -1.375}, "ωB97M-V_dipole_D": 3.31, "ωB97M-V_SMD_solvation_energy_kJ_per_mol": -1698.4, "B3LYP-D4_zero_point_energy_kJ_per_mol": 847.4, "symmetry_number": 1.0, "searched": {"relaxations by the learned potential": 264, "constitutions ranked by DFT": 28, "forms that DFT began to relax": 9}, "other_forms": [{"form": "[Ru(C₆H₁₉N₄)(OH)(H₂O)₂]³⁺", "spin": "doublet", "shape": "octahedral", "donors": {"amine N (like atom 1) of C₆H₁₉N₄": 1, "amine N (like atom 2) of C₆H₁₉N₄": 2, "H₂O": 2, "OH": 1}, "the_ligands'_movable_protons_are_on": {"amine N (like atom 1)": 1}, "free_energy_above_it_with_no_outer_waters_kJ_per_mol": {"ωB97M-V": 22.6, "PBE0-D3(BJ)": 19.9, "r²SCAN-D4": 7.6, "LC-ωPBE-D3(BJ)": 27.1}}], "B3LYP-D4_harmonic_wavenumbers_cm⁻¹": "73 126 145 163 167 189 190 208 217 235 252 276 286 313 323 343 380 405 429 452 473 484 501 506 548 549 627 664 699 727 770 793 806 820 889 895 915 918 985 998 1019 1021 1043 1050 1076 1079 1104 1110 1134 1158 1162 1193 1226 1275 1279 1300 1321 1322 1324 1340 1343 1387 1389 1401 1427 1447 1454 1459 1463 1466 1472 1473 1481 1580 1581 1629 1631 3076 3077 3089 3090 3092 3094 3135 3136 3148 3154 3157 3165 3452 3454 3460 3462 3515 3515 3722 3725 3802 3802", "B3LYP-D4_atoms_Å": "Ru 0.000 0.000 0.000; N -1.631 0.945 -0.968; C -2.351 1.859 -0.041; C -2.265 1.277 1.356; N -0.851 0.896 1.668; C 0.027 1.997 2.180; C 0.759 2.665 1.030; N 1.278 1.635 0.074; C 2.676 1.158 0.321; C 2.672 0.053 1.358; N 1.629 -0.938 0.974; H -1.337 1.457 -1.806; H -2.267 0.213 -1.302; H -1.878 2.847 -0.095; H -3.402 1.972 -0.345; H -2.636 1.984 2.113; H -2.861 0.355 1.421; H -0.897 0.189 2.411; H 0.730 1.542 2.888; H -0.580 2.730 2.730; H 0.089 3.320 0.462; H 1.592 3.277 1.405; H 1.278 2.071 -0.855; H 3.052 0.776 -0.639; H 3.309 2.002 0.632; H 3.660 -0.426 1.412; H 2.430 0.438 2.356; H 1.329 -1.469 1.799; H 2.025 -1.631 0.330; O -1.215 -1.723 0.109; O 0.800 -0.749 -1.802; H -2.079 -1.684 0.554; H -0.803 -2.567 0.360; H 0.258 -0.699 -2.608; H 1.713 -0.534 -2.059", "its_clusters_with_outer_waters": [{"hydrogen_bonds_given_to_the_outer_waters": 8, "hydrogen_bonds_taken_from_them": 1, "ωB97M-V_charge_on_them_e": 0.53, "B3LYP-D4_bonds_to_the_centre_Å": {"amine N (like atom 2) of C₆H₁₈N₄": [2.078, 2.083], "amine N (like atom 1) of C₆H₁₈N₄": [2.12, 2.127], "H₂O": [2.066, 2.084]}, "ωB97M-V_chemical_potential_less_that_with_no_outer_waters_kJ_per_mol": -46.6}], "the_first_cluster's_B3LYP-D4_atoms_Å": "Ru 0.000 0.000 0.000; N -1.569 1.435 -0.054; C -1.754 2.059 1.281; C -1.405 1.034 2.345; N -0.086 0.410 2.041; C 1.113 1.193 2.470; C 1.622 2.069 1.336; N 1.604 1.321 0.046; C 2.848 0.570 -0.294; C 2.857 -0.790 0.382; N 1.544 -1.446 0.142; H -1.448 2.160 -0.771; H -2.431 0.941 -0.309; H -1.099 2.938 1.350; H -2.790 2.405 1.410; H -1.387 1.488 3.347; H -2.147 0.223 2.346; H -0.033 -0.493 2.550; H 1.877 0.468 2.776; H 0.864 1.806 3.348; H 0.982 2.949 1.203; H 2.641 2.425 1.551; H 1.460 2.024 -0.704; H 2.851 0.446 -1.386; H 3.733 1.159 -0.011; H 3.678 -1.406 -0.013; H 3.001 -0.695 1.465; H 1.359 -2.134 0.877; H 1.581 -1.982 -0.728; O -1.465 -1.482 0.063; O 0.138 -0.052 -2.061; H -2.427 -1.218 0.055; H -1.319 -2.287 0.656; H -0.661 0.166 -2.617; H 0.629 -0.783 -2.527; O 1.184 3.327 -1.980; H 0.240 3.254 -2.261; H 1.698 3.110 -2.772; O 0.204 -4.813 -0.751; H -0.394 -4.327 -1.370; H 0.004 -5.754 -0.878; O -1.290 -3.034 -2.281; H -1.289 -2.436 -1.501; H -0.531 -2.727 -2.821; O 1.156 -2.120 -3.360; H 1.768 -2.757 -2.906; H 1.483 -2.013 -4.266; O -0.912 -3.602 1.459; H -0.472 -4.145 0.761; H -1.680 -4.132 1.786; O -3.025 -5.083 2.372; H -3.091 -5.098 3.341; H -3.888 -4.756 2.074; O 2.551 -3.956 -1.948; H 1.794 -4.327 -1.434; H 3.188 -3.645 -1.287; O -1.491 3.084 -2.562; H -1.771 2.254 -3.011; H -1.987 3.801 -2.983; O -1.948 0.565 -3.595; H -1.711 0.492 -4.532; H -2.621 -0.145 -3.435; O -3.533 -1.545 -2.952; H -2.813 -2.213 -2.843; H -4.184 -1.935 -3.554; O -3.895 -0.582 -0.407; H -3.952 -0.948 -1.322; H -4.691 -0.882 0.056; O 0.422 -2.108 3.319; H -0.045 -2.733 2.715; H 0.062 -2.285 4.200"}], "run_times": ["a search by a learned potential (OrbMol-v2, with a cheap continuum), with single points by B3LYP-D4 in C-PCM water in PySCF, 3 runs (3 to 19 atoms): 18 to 195 s each on 8 vCPUs (AMD EPYC).", "relaxation of the likeliest forms by B3LYP-D4 in C-PCM water, in PySCF, 3 runs (19 to 28 atoms): 279 to 863 s each on 8 vCPUs (AMD EPYC).", "a search by a learned potential (OrbMol-v2, with a cheap continuum), with single points and forces by B3LYP-D4 in C-PCM water in PySCF (19 atoms): 160 s on 8 vCPUs (Intel Xeon).", "relaxation of the likeliest forms by B3LYP-D4 in C-PCM water, in PySCF (3 atoms): 17 s on 4 vCPUs (AMD EPYC).", "vibrations by B3LYP-D4 in C-PCM water, in PySCF (3 atoms): 5 s on 4 vCPUs (AMD EPYC).", "def2-TZVPD single points in PySCF, in four functionals in SMD water, and in ωB97M-V also in C-PCM and a vacuum, 9 runs (3 to 28 atoms): 11 to 744 s each on 4 vCPUs (AMD EPYC, Intel Xeon).", "vibrations by B3LYP-D4 in C-PCM water, in PySCF, 2 runs (19 to 28 atoms): 388 to 582 s each on 16 vCPUs (AMD EPYC).", "a search of outer waters by a learned potential (OrbMol-v2, with a cheap continuum), 7 runs (55 to 71 atoms): 809 to 1,874 s each on 32 vCPUs (AMD EPYC).", "relaxation with outer waters by B3LYP-D4 in C-PCM water, in PySCF, 6 runs (55 to 64 atoms): 841 to 1,447 s each on 16 vCPUs (AMD EPYC, Intel Xeon).", "vibrations with outer waters by B3LYP-D4 in C-PCM water, in PySCF, 25 runs (55 to 71 atoms): 1,477 to 5,303 s each on 32 vCPUs (AMD EPYC, Intel Xeon).", "def2-TZVPD single points in PySCF, in three functionals in SMD water, 3 runs (55 atoms): 1,145 to 2,246 s each on 16 vCPUs (AMD EPYC).", "a search by a learned potential (OrbMol-v2, with a cheap continuum), with single points by B3LYP-D4 in C-PCM water in PySCF (28 atoms): 224 s on 16 vCPUs (AMD EPYC).", "def2-TZVPD single points in PySCF, in three functionals in SMD water, 4 runs (64 to 71 atoms): 845 to 2,054 s each on 32 vCPUs (AMD EPYC, Intel Xeon).", "a search by a learned potential (OrbMol-v2, with a cheap continuum), with single points and forces by B3LYP-D4 in C-PCM water in PySCF (44 atoms): 2,660 s on 16 vCPUs (AMD EPYC).", "relaxation of the likeliest forms by B3LYP-D4 in C-PCM water, in PySCF (38 atoms): 2,569 s on 16 vCPUs (AMD EPYC).", "def2-TZVPD single points in PySCF, in four functionals in SMD water, and in ωB97M-V also in C-PCM and a vacuum, 4 runs (35 to 38 atoms): 1,355 to 1,901 s each on 8 vCPUs (AMD EPYC).", "vibrations by B3LYP-D4 in C-PCM water, in PySCF, 3 runs (35 to 38 atoms): 771 to 1,460 s each on 32 vCPUs (AMD EPYC).", "relaxation with outer waters by B3LYP-D4 in C-PCM water, in PySCF (71 atoms): 1,856 s on 32 vCPUs (AMD EPYC)."]}